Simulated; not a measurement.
{"formula": "CuAlTeSe", "space_group": "Cc", "property": "surface energy and band edges", "of": {"face": "(1 1 0)", "terminations": ["Se, with Al at 0.65 Å, Se at 1.30 Å and Al at 1.83 Å beneath it as cut", "Cu, with Te at 0.79 Å beneath it as cut"]}, "method": {"name": "r²SCAN on a slab, with HSE06 for the band edges that are marked so", "program": "dft", "known_error": "In our tests on ten faces, ionisation energies were on average 0.4 eV off in HSE06 and 0.8 in r²SCAN, and up to 1.1 and 1.7 too low (MgO), and seven faces' affinities 0.3 and 0.4 eV off on average, and up to 0.9 and 1.2; the surface energy is untested."}, "notes": ["The cut breaks 8.0 Cu–Se (2.43 to 2.44 Å) and 2.7 Al–Te (2.62 Å) bonds per nm², for the two new faces together.", "The slab's two sides differ, so its energy and stress are their means, and any pair of numbers is in the order of the terminations.", "The slab is bare and stoichiometric. A learned potential (PET-OMat) chose its cut and starting positions, from which r²SCAN relaxed it, with its middle held. A reconstruction may have been missed.", "The values leave out spin–orbit coupling.", "The remaining notes are on the crystal's structure and ground state.", "r²SCAN puts Cu's and Ag's filled d levels too high, so such a compound's gap is typically 0.6 to 1.1 eV too narrow, and can close."], "caution": "Some of these results are doubtful; see the notes after them.", "structure": {"cell": {"a": 8.228, "b": 8.225, "c": 7.037, "beta": 124.99}, "sites": [["Cu", "4a", 0, 0.1375, 0], ["Al", "4a", 0.0245, 0.3869, 0.499], ["Te", "4a", 0.1355, 0.1218, 0.7498], ["Se", "4a", 0.1385, 0.3758, 0.2491]], "relaxed_in": "r²SCAN", "starting_structure": "a calculated one from the Open Quantum Materials Database", "slab": {"atoms": 32, "thickness_A": 20.9, "surface_cell": {"a": 5.82, "b": 7.04, "gamma": 113.9}}}, "values": {"mean_surface_energy_J_per_m2": 0.44, "ionisation_energy_eV": [5.21, 4.95], "electron_affinity_eV": [3.7, 3.44], "ionisation_energy_hse06_eV": [5.73, 5.47], "electron_affinity_hse06_eV": [3.57, 3.3], "mean_tensile_surface_stress_averaged_over_directions_N_per_m": 0.0, "outer_atoms_move_out_from_slab_middle_A": [{"Se": -0.07}, {"Cu": -1.13}]}, "ground_state": {"method": "r²SCAN", "program": "dft", "energy_above_hull_meV_per_atom": 16, "magnetic_order": "none"}, "notes_on_the_results": {"notes": ["Relaxing forms new Cu–Cu bonds of 2.62 Å.", "It moves Cu atoms by up to 1.4 Å, so the values are of a face that has rearranged, and may no longer end as it was cut.", "Another cut of this face gives 0.42 J/m², as the mean of its two sides."]}, "run_times": {"this_property": ["The learned potential PET-OMat, first guess at the structure, which DFT may not use (8 atoms): 12 s on 4 vCPUs (AMD EPYC).", "The learned potential PET-OMat, screening and relaxations of candidate slabs, 3 runs (at most 128 atoms): from 52 s (1 face) to 3.5 min (14 faces) on 16 vCPUs (Intel Xeon), summing to 5.3 min.", "r²SCAN relaxation in a fixed cell, 12 runs (9 k-points, cell with vacuum): from 25 s (24 atoms, 5 steps) to 58 s (40 atoms, 5 steps) on 16 vCPUs (AMD EPYC), summing to 7.0 min.", "r²SCAN single point, 11 runs: from 13 s (8 atoms, 54 k-points) to 58 s (24 atoms, 9 k-points, cell with vacuum) on 4 vCPUs (AMD EPYC), summing to 5.8 min.", "r²SCAN single point, 14 runs (cell with vacuum): from 20 s (24 atoms, 12 k-points) to 62 s (32 atoms, 12 k-points) on 16 vCPUs (AMD EPYC), summing to 6.3 min.", "r²SCAN single point with band energies, 6 runs (cell with vacuum): from 56 s to 72 s (both of those: 32 atoms, 12 k-points, bands at 29 k-points) on 16 vCPUs (AMD EPYC), summing to 6.5 min.", "r²SCAN single point with band energies, 2 runs (8 atoms, bands at 1 k-point): 8 s (36 k-points) and 10 s (60 k-points) on 4 vCPUs (AMD EPYC).", "HSE06 single point with band energies (8 atoms, 60 k-points, bands at 3 k-points): 35 s on 16 vCPUs (AMD EPYC).", "HSE06 single point, 6 runs (24 atoms, cell with vacuum): from 5.1 min (4 k-points) to 12 min (6 k-points) on 16 vCPUs (AMD EPYC), summing to 46 min.", "Together these used 20 vCPU-hours.", "These runs were for 6 cuts of its faces together."]}}